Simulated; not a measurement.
{"formula": "Ti4TaBi", "space_group": "P-1", "property": "relaxed structure and formation energy", "method": {"name": "r²SCAN", "program": "dft", "known_error": "On alloys and other crystals with few anions or none in our tests, it missed measured formation enthalpies by 0.05 eV per atom and volumes by 1.5% on average. Its competing phases and elements may have used any of our builds. Put on one zero, their energies agreed within 0.13 meV per atom in nine of ten, but about one magnetic run in fifty ended in another state."}, "notes": ["DFT took every step of the relaxation. No distortion of lower symmetry was looked for, except any that an order of spins or orbitals brings, so the crystal may be unstable against one.", "The values with spin–orbit coupling rest on a further run, with no atom moved and the spins started along c. All the others leave it out. In our tests on four compounds of Pb, formation energies lay 0.12 eV per atom below measured enthalpies on average without the coupling, and 0.03 below with it.", "The hull is built from a list of measured and predicted phases of these elements, in the same method. Most of those were relaxed by a learned potential and then loosely by DFT, which in a few left the potential's cell as it was.", "In our tests the cohesive energies of 22 transition metals missed by 0.4 eV per atom on average, and a compound carries its elements' errors in proportion.", "Without spin–orbit coupling, which lowers free atoms of Tl, Pb, Bi and Po, the cohesive energy is too high.", "The states at the Fermi level are averaged over about 0.1 eV.", "A label such as Ti1 counts that element's sites, in the structure's order.", "The formation energy is relative to ω-Ti (lower in r²SCAN than its usual form), bcc Ta and rhombohedral Bi.", "Our list of phases has no other structure of this formula, so none was compared.", "r²SCAN can give a metal moments that are too large, or that the real one lacks, and can choose the wrong order."], "caution": "Some of these results are doubtful; see the notes after them.", "structure": {"cell": {"a": 5.578, "b": 6.577, "c": 7.282, "alpha": 103.54, "beta": 108.67, "gamma": 106.39}, "sites": [["Ti", "2i", 0.2004, 0.3397, 0.2191], ["Ti", "2i", 0.2182, 0.8705, 0.2347], ["Ti", "2i", 0.2393, 0.5525, 0.9227], ["Ti", "2i", 0.2494, 0.7132, 0.5968], ["Ta", "2i", 0.2705, 0.0465, 0.9351], ["Bi", "2i", 0.306, 0.2455, 0.6065]], "relaxed_in": "r²SCAN", "before_relaxation": {"source": "a calculated one from the Alexandria database", "space_group": "P-1", "cell": {"a": 5.541, "b": 6.775, "c": 7.169, "alpha": 103.16, "beta": 109.19, "gamma": 107.57}, "sites": [["Ti", "2i", 0.1991, 0.3382, 0.2157], ["Ti", "2i", 0.2231, 0.8773, 0.2427], ["Ti", "2i", 0.2316, 0.555, 0.9209], ["Ti", "2i", 0.2574, 0.706, 0.5999], ["Ta", "2i", 0.2729, 0.0455, 0.9398], ["Bi", "2i", 0.2995, 0.2479, 0.6077]]}}, "values": {"formation_energy_eV_per_atom": -0.048, "energy_above_hull_meV_per_atom": 79, "cohesive_energy_eV_per_atom": 4.88, "band_gap_eV": 0.0, "states_at_fermi_level_per_eV_per_atom": 0.67, "unenhanced_sommerfeld_coefficient_mJ_per_K2_per_mol_of_atoms": 1.57, "density_g_per_cm3": 8.51, "volume_Å3_per_atom": 18.9, "magnetic_order": "ferrimagnetic", "kind_of_order_is_decided_in_this_method": false, "net_moment_μB_per_formula_unit": 1.94, "formation_energy_with_spin_orbit_eV_per_atom": -0.027, "band_gap_with_spin_orbit_eV": 0.0, "states_at_fermi_level_with_spin_orbit_per_eV_per_atom": 0.67, "dimensions_of_bonding": 3, "is_polar": false, "nearest_neighbours_Å": {"Ti–Ta": 2.69, "Ti–Ti": 2.7, "Ti–Bi": 2.88}, "neighbours": {"Ti1": "2 Ta at 2.69 and 2.76 Å, 9 Ti at 2.70 to 3.54 Å and 2 Bi at 2.92 and 2.94 Å", "Ti2": "3 Ta (1 at 2.75, 1 at 2.87 and 1 at 3.41 Å), 7 Ti at 2.76 to 3.44 Å and 3 Bi (1 at 2.92, 1 at 3.00 and 1 at 3.43 Å)", "Ti3": "7 Ti at 2.70 to 3.18 Å, 2 Bi at 2.88 and 3.22 Å and 3 Ta (1 at 2.89, 1 at 3.18 and 1 at 3.40 Å)", "Ti4": "7 Ti at 2.82 to 3.18 Å, 2 Ta at 2.83 and 3.25 Å and 4 Bi at 3.10 to 3.41 Å", "Ta": "10 Ti at 2.69 to 3.41 Å, 2 Ta at 2.73 and 3.38 Å and 1 Bi at 3.02 Å", "Bi": "11 Ti at 2.88 to 3.43 Å and 1 Ta at 3.02 Å"}, "shortest_distances_of_other_pairs_Å": {"Bi–Bi": 3.54}, "lowest_mixture_of_other_formulas": [{"formula": "Ti3Bi", "space_group": "C2/m", "share_of_atoms": 0.667, "formation_energy_eV_per_atom": -0.189, "structure_is_from": "our own calculations"}, {"formula": "Ta", "space_group": "P-42_1m", "share_of_atoms": 0.167, "formation_energy_eV_per_atom": -0.01, "lies_below_the_elements_reference": true, "structure_is_from": "the Materials Project"}, {"formula": "Ti", "share_of_atoms": 0.167}], "energy_above_that_mixture_meV_per_atom": 79, "lower_form_from_a_second_start": {"space_group": "P2_1/m", "cell": {"a": 5.814, "b": 4.762, "c": 8.397, "beta": 106.95}, "sites": [["Ti", "2e", 0.07, 0.25, 0.4405], ["Ti", "2e", 0.2579, 0.25, 0.1048], ["Ti", "2e", 0.3903, 0.25, 0.7489], ["Ti", "2e", 0.877, 0.25, 0.7485], ["Ta", "2e", 0.5523, 0.25, 0.4267], ["Bi", "2e", 0.7632, 0.25, 0.1005]]}}, "notes_on_the_results": {"notes": ["A second start reached a lower form with another magnetic state, so the kind of order isn't decided.", "Started from a learned potential's guess instead, DFT relaxes the crystal into another form, with space group P2_1/m and 18.53 Å³ per atom, which is 59 meV per atom lower, and which the energy above the hull doesn't count. That form is antiferromagnetic, with moments of up to 0.97 μB within atomic spheres.", "Neighbours in that form: Ti1 has 7 Ti at 2.71 to 3.31 Å, 4 Ta (1 at 2.84, 1 at 2.98 and 2 at 3.21 Å) and 1 Bi at 2.89 Å. Ti2 has 1 Ta at 2.75 Å, 4 Bi (1 at 2.87, 2 at 2.92 and 1 at 2.95 Å) and 7 Ti at 2.89 to 3.31 Å [distorted anticuboctahedron]. Ti3 has 6 Ti at 2.71 to 3.30 Å, 3 Ta (2 at 2.87 and 1 at 3.11 Å) and 3 Bi (2 at 2.95 and 1 at 3.11 Å). Ti4 has 3 Ta (1 at 2.81 and 2 at 3.45 Å), 8 Ti at 2.83 to 3.16 Å and 3 Bi (2 at 3.18 and 1 at 3.21 Å). Ta has 11 Ti at 2.75 to 3.45 Å, 2 Ta at 2.83 Å and 1 Bi at 3.31 Å. Bi has 11 Ti at 2.87 to 3.21 Å and 1 Ta at 3.31 Å [distorted anticuboctahedron]. The shortest Bi–Bi distance is 3.86 Å.", "The other values and the later notes are of the crystal, and not of that form.", "The magnetic order is undecided, since the lowest states are too close to rank with confidence."]}, "run_times": {"relaxation_and_ground_state": ["The learned potential PET-MAD, first guess at the structure, which DFT may not use (12 atoms): 11 s on 4 vCPUs (Intel Xeon).", "r²SCAN single point, 90 runs: from 8 s (12 atoms, 144 k-points, light settings) to 3.0 min (24 atoms, 240 k-points, spin-polarised) on 16 vCPUs, summing to 54 min.", "r²SCAN single point, 2 runs (12 atoms): 17 s (150 k-points, light settings) and 30 s (40 k-points, spin-polarised) on 4 vCPUs (Intel Xeon).", "r²SCAN relaxation, 21 runs: from 19 s (12 atoms, 192 k-points, 5 steps) to 5.4 min (24 atoms, 105 k-points, spin-polarised, 7 steps) on 16 vCPUs, summing to 42 min.", "r²SCAN single point (12 atoms, 36 k-points, spin-polarised): 82 s on 4 vCPUs (Intel Xeon).", "r²SCAN single point, 9 runs (12 atoms, 144 k-points, spin-polarised, light settings): 28 s to 10 min each on 16 vCPUs, summing to 28 min.", "r²SCAN single point with band energies (12 atoms, 480 k-points, bands at 535 k-points, spin-polarised): 2.5 min on 16 vCPUs (Intel Xeon).", "r²SCAN single point with density of states (12 atoms, 96 k-points, 768-point k-mesh for the density of states, spin-polarised): 62 s on 16 vCPUs (Intel Xeon).", "r²SCAN+SOC single point with density of states (12 atoms, 96 k-points, 768-point k-mesh for the density of states): 5.7 min on 16 vCPUs (Intel Xeon).", "Together these used 36 vCPU-hours."]}}